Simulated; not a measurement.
{"formula": "AgMnAs2O7", "space_group": "C2", "property": "Bader charges", "method": {"name": "r²SCAN+U (U = 1.7 eV on Mn), with Bader's analysis of the density", "program": "our DFT code", "known_error": "In our tests on over 100 crystals, our DFT code's and VASP's mean charges of an element differed by 0.01 e in the median, and by about 0.3 e at most, in perchlorates, where our DFT code's match a calculation with all the electrons."}, "notes": ["Sites are numbered by element in the order of the structure's list, and are given only where an element's atoms differ by 0.05 e or more.", "A Bader charge is not an oxidation state: in a salt it's usually smaller, and in an alloy it also counts how the atoms share the space.", "Our own script averages the atoms' charges, and gives any maximum of the density on a bond between two like atoms of a non-metal or metalloid to those atoms.", "The remaining notes are on the crystal's structure and ground state.", "In our tests on oxides, the gap in r²SCAN with a U missed measured ones by 0.5 eV on average, and was about as often too wide as too narrow.", "r²SCAN+U can choose the wrong magnetic order, or give one to a crystal that really has none."], "caution": "The crystal's structure or ground state is in some doubt; see the notes after the results.", "structure": {"cell": {"a": 6.847, "b": 8.619, "c": 4.747, "beta": 98.81}, "sites": [["Ag", "2a", 0, 0, 0], ["Mn", "2a", 0, 0.3879, 0], ["As", "4c", 0.2195, 0.7268, 0.4156], ["O", "2b", 0, 0.8094, 0.5], ["O", "4c", 0.1262, 0.2165, 0.2759], ["O", "4c", 0.1741, 0.5605, 0.2444], ["O", "4c", 0.2203, 0.3755, 0.7938]], "relaxed_in": "r²SCAN+U (U = 1.7 eV on Mn)", "starting_structure": "a calculated one from the Open Quantum Materials Database"}, "values": {"mean_charges_e": {"Ag": 0.81, "Mn": 1.92, "As": 2.83, "O": -1.2}, "charges_of_unlike_sites_e": {"O1": -1.23, "O2": -1.21, "O3": -1.22, "O4": -1.16}, "mean_basin_volumes_Å3": {"Ag": 17.2, "Mn": 8.2, "As": 7.7, "O": 13.9}}, "ground_state": {"method": "r²SCAN+U", "program": "our DFT code", "energy_above_hull_meV_per_atom": 24, "magnetic_order": "antiferromagnetic", "kind_of_order_is_decided_in_this_method": false}, "notes_on_the_results": {"notes": ["The remaining notes are on the crystal's structure and ground state.", "The magnetic order is undecided, since the lowest states are too close to rank with confidence.", "The gap depends on the order: in r²SCAN+U and on the same k-points, another state, with a net moment of 4.0 μB per formula unit, has a gap that is 0.20 eV narrower."]}, "run_times": {"this_property": ["Our DFT code, r²SCAN+U single point with Bader charges (22 atoms, 144 k-points, spin-polarised): 36 s on 16 vCPUs (AMD EPYC)."]}}